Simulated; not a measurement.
{"formula": "Rb2ZrF6", "space_group": "P-3m1", "property": "relaxed structure and ground state", "method": {"name": "revPBE", "program": "dft", "in_general": "The crystal is relaxed with density functional theory in a plane-wave PAW code, using revPBE, a GGA functional, with spin. DFT starts from a learned potential's guess (PET-MAD or PET-OMat) where that lies near the starting structure, and from the starting structure too where the guess goes far. A few collinear magnetic orders are tried wherever a moment survives, and the relaxation keeps the starting symmetry unless such an order lowers it. All this is at 0 K, for perfectly ordered crystals, without zero-point energy, spin–orbit coupling, a Hubbard U or long-range dispersion forces."}, "values": {"volume_Å3_per_atom": 20.56, "density_g_per_cm3": 3.38, "formation_energy_eV_per_atom": -3.319, "band_gap_eV": 6.92, "least_direct_gap_eV": 6.94, "magnetic_order": "none"}, "structure": {"cell": {"a": 6.426, "c": 5.175}, "sites": [["Rb", "2d", "1/3", "2/3", 0.3174], ["Zr", "1a", 0, 0, 0], ["F", "6i", 0.1525, 0.8475, 0.7815]], "relaxed_in": "revPBE", "starting_structure": "a measured one from the Crystallography Open Database", "before_relaxation": {"space_group": "P-3m1", "cell": {"a": 6.16, "c": 4.82}, "sites": [["Rb", "2d", "1/3", "2/3", 0.309], ["Zr", "1a", 0, 0, 0], ["F", "6i", 0.167, 0.833, 0.794]]}}, "measured": ["Measured at an unlisted temperature: a = 6.160 Å and c = 4.820 Å (Bode and Teufer, Zeitschrift für anorganische und allgemeine Chemie 283, 18, 1956; COD 1534286). The relaxed volume is 16.8% larger. In the measured cell, the relaxed fractional coordinates put every atom within 0.17 Å of its measured place. One Rb atom's nearest neighbours in the measured crystal include F at 3.05 Å, and in the relaxed one those two lie 3.43 Å apart."], "notes_on_the_results": {"notes": ["Relaxed Rb₂ZrF₆: space group P-3m1, 9 atoms in the primitive cell, 20.56 Å³ per atom, 3.38 g/cm³", "Neighbours: Rb has 12 F (3 at 3.13, 6 at 3.26 and 3 at 3.43 Å) [RbF₁₂ anticuboctahedron]. Zr has 6 F at 2.04 Å [ZrF₆ octahedron]. F has 1 Zr at 2.04 Å and 4 Rb (1 at 3.13, 2 at 3.26 and 1 at 3.43 Å).", "Formation energy: −3.319 eV per atom, from bcc Rb (space group Im-3m), hcp Zr (space group P6_3/mmc) and F₂ molecules.", "Magnetism: no moments survive from a start with parallel spins.", "Band gap (revPBE): 6.92 eV, indirect, from a point near k = (0, 0.17, 0.29) to Γ. The least direct gap is 6.94 eV, at Γ. Here k is in the reciprocal axes of the conventional cell."]}, "run_times": {"this_calculation": ["revPBE single point, 2 runs (9 atoms): 4 s (243 k-points) and 6 s (80 k-points, spin-polarised) on 4 vCPUs (Intel Xeon).", "revPBE relaxation, 2 runs (9 atoms): 2 s (60 k-points, 2 steps) and 25 s (80 k-points, 12 steps) on 4 vCPUs.", "revPBE single point with band energies, 2 runs (9 atoms, 60 k-points): 3 s (bands at 33 k-points) and 7 s (bands at 52 k-points) on 4 vCPUs.", "Together these used 3.1 vCPU-minutes."]}}